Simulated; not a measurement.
{"formula": "CrPd4Au", "space_group": "Pmmm", "property": "altermagnetism and spin splitting", "method": {"name": "r²SCAN", "program": "dft", "known_error": "Its classing of a given order agreed with a second analysis for all 137 antiferromagnets in our tests, so it is as sure as the calculated order and structure."}, "notes": ["The values leave out spin–orbit coupling.", "The remaining notes are on the crystal's structure and ground state.", "r²SCAN puts the magnetic metals Cr, Fe and Co too low in energy beside many of their compounds, so one that has been made can seem unstable, most of all where that element is among its competing phases.", "r²SCAN can give a metal moments that are too large, or that the real one lacks, and can choose the wrong order."], "structure": {"cell": {"a": 2.813, "b": 3.876, "c": 8.376}, "sites": [["Cr", "1a", 0, 0, 0], ["Pd", "2q", 0, 0, 0.3244], ["Pd", "2t", 0.5, 0.5, 0.1595], ["Au", "1h", 0.5, 0.5, 0.5]], "relaxed_in": "r²SCAN", "starting_structure": "a calculated one from the Alexandria database"}, "values": {"is_altermagnet": false, "largest_spin_moment_within_a_sphere_μB": 3.29}, "ground_state": {"method": "r²SCAN", "program": "dft", "energy_above_hull_meV_per_atom": 22, "magnetic_order": "antiferromagnetic"}, "notes_on_the_results": {"notes": ["In the calculated order, spins are opposed in all of the Cr–Cr pairs at 2.81 Å and in all at 3.88 Å. The real crystal's pattern can be another.", "It isn't an altermagnet, since a translation takes one spin's atoms to the other's, which makes the two spins' bands the same at every k-point. None of the orders that were searched is one."]}}